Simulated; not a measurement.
{"formula": "SiSe2", "space_group": "P2_1/c", "property": "point defect", "of": {"defect": "Al on Si's site", "site": ["Si", "4e", 0.3649, 0.1951, 0.3578]}, "method": {"name": "HSE06 supercell at one k-point, with the atoms held where r²SCAN+rVV10 left them after a search in PBEsol, and corrected for its size", "program": "VASP 6.6.1, with our DFT code for the band gap and the permittivities, and pydefect 0.10.1 for the correction", "known_error": "Only two deep acceptors' levels were checked, which were 0.06 and 0.13 eV deeper than measured; it binds localised holes less deeply than our study in r²SCAN, by up to 2 eV in the widest gaps."}, "notes": ["Only the nearest neighbours are listed, so longer bonds may be left out.", "The remaining notes are on the crystal's structure and ground state.", "The gap in r²SCAN+rVV10 is typically 20 to 30% too narrow, by our tests."], "caution": "Some of these results are doubtful; see the notes after them.", "structure": {"cell": {"a": 6.302, "b": 16.984, "c": 6.173, "beta": 100.23}, "sites": [["Si", "4e", 0.1231, 0.0644, 0.1221], ["Si", "4e", 0.3649, 0.1951, 0.3578], ["Se", "4e", 0.0084, 0.0488, 0.7524], ["Se", "4e", -0.0024, 0.6809, 0.2584], ["Se", "4e", 0.4929, 0.1918, 0.7288], ["Se", "4e", 0.4856, 0.0778, 0.2434]], "relaxed_in": "r²SCAN+rVV10", "starting_structure": "a calculated one from the Materials Cloud three-dimensional crystals database, as copied in the data set Massive Atomic Diversity"}, "values": {"host_band_gap_eV": 3.24, "stable_charges": [0, -1], "further_charges_may_be_stable": true, "transition_levels": [{"charges": "0/-1", "above_valence_band_eV": 0.6, "below_conduction_band_eV": 2.64}]}, "ground_state": {"method": "r²SCAN+rVV10", "program": "our DFT code", "energy_above_hull_meV_per_atom": 0, "magnetic_order": "none"}, "notes_on_the_results": {"notes": ["Charges from +1 to −1 were calculated, in a supercell of 72 atoms whose images lie 9.6 Å apart. There, at one mean-value k-point, away from Γ, VASP relaxed nine defect structures with PBEsol, and then, with r²SCAN+rVV10, the best at each charge that the defect held. A relaxation stops, often at its first step in the second functional, once it is predicted to gain under 4 meV more in the first or 8 meV in the second, and that gain is counted. One that runs out of steps may have up to 50 meV left. The size correction (after Kumagai and Oba) uses a static permittivity of 5.0 to 7.2 by axis. Of two sites it is on the one that is lowest at a charge of −1, by 0.06 eV in PBEsol. Its other charges were started only there, and on another site its levels may differ.", "VASP then ran HSE06 on three of the defect's structures and on the perfect cell, with the atoms held. Those are the states that were stable in r²SCAN or might become so, and the hybrid hasn't tested any other charge. The valence-band top is the perfect cell's highest level, moved by r²SCAN's step from its k-point to the true top, and the gap of 3.2 eV is HSE06's by our DFT code.", "As the Fermi level rises through the gap, the defect's charge goes from 0 to −1. (0/−1) lies 0.60 eV above the valence-band top and 2.64 eV below the conduction-band bottom. No positive state was found to be stable in the gap (but no starting structure put a second hole into the first one's distortion).", "Counting from the valence-band top, the study from r²SCAN+rVV10's energies, in the same gap, has (0/−1) at 0.88 eV. That study's energy at a charge of 0 isn't plain r²SCAN's, whose self-interaction tends to spread a carrier. The trapped hole's energy is taken from its orbital, as calculated in the same structure without that carrier.", "At a charge of −1, it has 4 Se at 2.39 Å, where Si had 4 Se at 2.29 Å. At a charge of 0, with one unpaired electron and 54% of the atoms' spin on one Se, it has 4 Se at 2.36 to 2.48 Å, where Si had 4 Se at 2.29 Å.", "With self-interaction taken out, the study in r²SCAN traps a hole 0.88 eV from the valence-band top, at a charge of 0. Methods can differ by half an eV or more on such a carrier, even on one structure.", "HSE06 often makes so wide a gap too narrow, by a few tenths of an eV or, in the widest, by over 2 eV, so levels may lie further from one edge or both than is given, and one just inside the true gap may be missed."]}, "run_times": {"this_property": ["Our DFT code, r²SCAN single point, 2 runs (24 atoms): 21 s (16 k-points) and 58 s (64 k-points) on 4 vCPUs (Intel Xeon 6975P-C).", "Our DFT code, r²SCAN single point with band energies, 4 runs (24 atoms): from 17 s (30 k-points, bands at 4 k-points) to 80 s (16 k-points, bands at 30 k-points) on 4 vCPUs, summing to 3.1 min.", "Our DFT code, HSE06 single point with band energies (24 atoms, 16 k-points, bands at 2 k-points): 3.0 min on 32 vCPUs (AMD EPYC).", "Our DFT code, r²SCAN DFPT Γ-point phonons, permittivity and Born charges with their ground state (24 atoms, 30 k-points, further k-points of its own for the field's response): 8 s on one H100 GPU.", "pydefect, finite-size charge corrections, 16 runs: 2 to 4 s each on 4 vCPUs (AMD EPYC), summing to 39 s.", "Its runs, timed or not, include those on the perfect crystal, and the semilocal search for the defect's structures."]}}